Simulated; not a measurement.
{"formula": "RbNa2In3I6", "space_group": "C2/m", "property": "relaxed structure and formation energy", "method": {"name": "r²SCAN+rVV10", "program": "our DFT code"}, "notes": ["A learned potential took the relaxation's first steps, and DFT finished it. No distortion of lower symmetry was looked for, except any that an order of spins or orbitals brings, so the crystal may be unstable against one.", "The values with spin–orbit coupling rest on a further run, with no atom moved. All the others leave it out. In our tests on six compounds, our DFT code and VASP differed by 0.01 eV per atom on average in the coupling's effect on the formation energy.", "The hull is built from a list of measured and predicted phases of these elements, in the same method. Most of those were relaxed by a learned potential and then loosely by DFT, which in a few left the potential's cell as it was.", "A label such as In1 counts that element's sites, in the structure's order.", "The formation energy is relative to bcc Rb, bcc Na, fcc In and solid I₂.", "Our list of phases has no other structure of this formula, so none was compared.", "The gap of a halide in r²SCAN+rVV10 is typically 25 to 35% too narrow, by our tests."], "values": {"formation_energy_eV_per_atom": -0.983, "energy_above_hull_meV_per_atom": 54, "cohesive_energy_eV_per_atom": 2.63, "band_gap_eV": 2.48, "gap_is_direct": true, "least_direct_gap_eV": 2.48, "density_g_per_cm3": 4.3, "volume_Å3_per_atom": 39.8, "magnetic_order": "none", "formation_energy_with_spin_orbit_eV_per_atom": -0.967, "band_gap_with_spin_orbit_eV": 2.39, "least_direct_gap_with_spin_orbit_eV": 2.39, "dimensions_of_bonding": 3, "is_polar": false, "nearest_neighbours_Å": {"Na–I": 3.14, "In–I": 3.25, "Rb–I": 3.51}, "neighbours": {"Rb": "6 I (4 at 3.51 and 2 at 3.66 Å) [RbI₆ octahedron, angles 80 to 100°]", "Na": "6 I at 3.14 to 3.33 Å [NaI₆ octahedron]", "In1": "6 I (4 at 3.37 and 2 at 3.52 Å) [InI₆ octahedron, angles 83 to 97°]", "In2": "6 I at 3.25 to 3.76 Å [InI₆ octahedron, uneven bonds, angles 84 to 97°]", "I1": "3 Na (1 at 3.16 and 2 at 3.33 Å) and 3 In (2 at 3.46 and 1 at 3.52 Å)", "I2": "3 In (1 at 3.25 and 2 at 3.60 Å), 2 Na at 3.30 Å and 1 Rb at 3.66 Å", "I3": "1 Na at 3.14 Å, 3 In (2 at 3.37 and 1 at 3.76 Å) and 2 Rb at 3.51 Å"}, "lowest_mixture_of_other_formulas": [{"formula": "InI", "space_group": "Cmcm", "share_of_atoms": 0.5, "formation_energy_eV_per_atom": -0.522, "structure_is_from": "the Materials Project"}, {"formula": "NaI", "space_group": "Fm-3m", "share_of_atoms": 0.333, "formation_energy_eV_per_atom": -1.472, "structure_is_from": "the Materials Project"}, {"formula": "RbI", "space_group": "Fm-3m", "share_of_atoms": 0.167, "formation_energy_eV_per_atom": -1.71, "structure_is_from": "the Materials Project"}], "energy_above_that_mixture_meV_per_atom": 54}, "structure": {"cell": {"a": 20.932, "b": 4.795, "c": 9.734, "beta": 102.1}, "sites": [["Rb", "2a", 0, 0, 0], ["Na", "4i", 0.3264, 0, 0.6577], ["In", "2c", 0, 0, 0.5], ["In", "4i", 0.3369, 0, 0.1697], ["I", "4i", 0.1721, 0, 0.5786], ["I", "4i", 0.1785, 0, 0.1111], ["I", "4i", 0.4796, 0, 0.731]], "relaxed_in": "r²SCAN+rVV10", "before_relaxation": {"source": "a calculated one from the Alexandria database", "space_group": "C2/m", "cell": {"a": 21.402, "b": 4.907, "c": 9.93, "beta": 102.87}, "sites": [["Rb", "2a", 0, 0, 0], ["Na", "4i", 0.328, 0, 0.6595], ["In", "2c", 0, 0, 0.5], ["In", "4i", 0.3338, 0, 0.1721], ["I", "4i", 0.1728, 0, 0.5781], ["I", "4i", 0.1759, 0, 0.1072], ["I", "4i", 0.4827, 0, 0.7315]]}}, "notes_on_the_results": {"notes": ["Through its 6 I, Na shares edges with 4 Na and 6 In, and corners with 6 In. Through its 6 I, In1 shares edges with 4 Na and 6 In, and corners with 2 Na. Through its 6 I, In2 shares edges with 4 Na and 6 In, and corners with 5 Na. That count leaves out Rb.", "No moments survive from a start with parallel spins.", "The band gap is direct, at the zone-boundary point k = (1, 0, −0.5). Here k is in the reciprocal axes of the conventional cell."], "on_the_method": {"known_error": "On compounds with a large volume per atom in our tests, it missed measured formation enthalpies by 0.06 eV per atom and volumes by 1.7% on average. Its competing phases and elements may have used any of our builds. Put on one zero, their energies agreed within 0.13 meV per atom in nine of ten, but about one magnetic run in fifty ended in another state."}}, "run_times": {"relaxation_and_ground_state": ["The learned potential PET-MAD, first guess at the structure, which DFT may not use (12 atoms): 14 s on 4 vCPUs (Intel Xeon).", "Our DFT code, r²SCAN+rVV10 single point, 2 runs (12 atoms): 11 s (15 k-points) and 23 s (25 k-points, spin-polarised) on 4 vCPUs (Intel Xeon).", "Our DFT code, r²SCAN+rVV10 relaxation, 2 runs (12 atoms): 7 s (96 k-points, 2 steps) and 15 s (25 k-points, 7 steps) on 16 vCPUs.", "Our DFT code, r²SCAN+rVV10 single point with band energies, 2 runs (12 atoms, 25 k-points): 13 s (bands at 25 k-points) and 16 s (bands at 56 k-points) on 16 vCPUs (Intel Xeon).", "Our DFT code, r²SCAN+rVV10+SOC single point with band energies (12 atoms, 15 k-points, bands at 11 k-points): 22 s on 16 vCPUs (Intel Xeon).", "Together these used 23 vCPU-minutes."]}}